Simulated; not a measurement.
{"material": "amorphous SiO₂", "defect": "Pb in place of Si", "method": "These results are calculated by density functional theory, in the hybrid HSE06 unless a key names another functional. The film is modelled by 6 periodic cells, with no surface, which were chosen from 12 for a low energy, a wide gap and few dangling bonds. First the learned potential PET-MAD-S 1.6 quenched them from the melt at about 80 K/ps, with springs to keep hot anions from pairing. r²SCAN then aged each by keeping whichever of over 100 local disturbances lowered it, and r²SCAN+rVV10 relaxed it to zero stress. Plain r²SCAN then relaxed its atoms once more. Each site is a random Si atom of a cell. The film only relaxes about the defect, and isn't melted or annealed with it, so an impurity that was there during growth may be bonded otherwise. Our plane-wave PAW DFT code relaxed each charge at fixed volume and spin, first in r²SCAN (500 eV) from distorted starts and from the neighbouring charges' structures, and then in HSE06 (450 eV) from the best of those, at the k-point (¼, ¼, ¼), with Γ too for the band edges. Spin–orbit coupling and zero-point motion are left out. Charged cells have Kumagai and Oba's correction, and vertical levels that of Gake et al., both in our own code, with the film's dielectric constants from perturbation theory in r²SCAN, at Γ in one to three of its cells.", "known_error": "In our tests, mostly on vacancies, H and main-group guests in oxides and nitrides, a site's thermodynamic level in HSE06 moved by 0.05 eV in VASP at the same structures (root mean square), by 0.2 in a cell four times as large, and by 0.2 with 60% more starts, which moved a mean of six sites by 0.1. Most hardly moved, and a few by 1 eV or more. Those starts moved HSE06's vertical levels by 0.4 eV, and formation energies in both HSE06 and r²SCAN by 0.2, apart from two sites in Si₃N₄. Where we compared them, HSE06's gaps of such cells lay from about 1.5 eV under measured ones (SiO₂ and AlN) to about 1 over (Nb₂O₅), so whether a level near an edge is in a real film's gap isn't settled.", "check_against_measurements": "In HSE06, eleven vertical levels in amorphous oxides were 0.9 eV from measured absorption, photoemission and detrapping energies (root mean square), which misses our bar of 0.6, though an absorption also has the attraction that these leave out. The error in a change was 1.2 eV, against 2.1 for predicting none. HSE06's thermodynamic levels in two silicate glasses failed against redox potentials in melts: under 80% of pairs were in order, and changes were worse than predicting none. A melt compensates each charge and these cells don't, and the errors follow the defect's charge, by about 1 eV for each unit.", "warnings": ["Some of these results are doubtful; see the notes after them."], "definitions": "A level is the Fermi level at which two relaxed charges are equal in energy, whatever barrier lies between them. A vertical level keeps the atoms of its first charge, and has no attraction between electron and hole. Each method's edges are its own highest filled and lowest empty levels of the same cell with nothing added. They can be tail states, and they and the film's own traps can lie on the miscoordinated atoms that a fast quench leaves. U is the level at which a charge gains an electron less that at which it loses one. It is given only at sites where every carrier is on or beside the defect, and the spin on the Pb changes in both steps with no bond between anions made or broken, so its mean needn't be the difference of the mean levels. A carrier counts as spread if under about half of it lies in a sphere of 15 atoms' volume. So small a cell can't hold a shallow, hydrogen-like state. A state with no unpaired electron is spin-restricted. Each method has its own state of each charge, which is the lowest that it found, except that one with a spread carrier has to be 0.7 eV lower to count, and one with a carrier trapped elsewhere 0.5 eV. Charges that weren't tried can be lower, as the film itself can trap further carriers. A bond is any contact within 0.45 Å of the covalent radii's sum that no third atom bridges at over 80°. Formation energies have the Fermi level at the method's own valence edge, and exchange atoms with fcc Pb and Si. They leave out what the glass itself gained, where undoing the defect shows a gain. If the Pb held all the change, its formal valence would be the charge plus 4. An atom's spin or share is that in its Voronoi cell.", "charges_tried": ["+1", "0", "−1", "−2"], "site": "4 of 6", "place_angstrom": [8.23, 4.77, 2.11], "bonds_of_the_Si_that_was_there_in_r2scan": "O at 1.61, O at 1.62, O at 1.62, O at 1.63 Å", "the_host_cells_atoms_by_number_of_bonds_in_r2scan": {"O": {"2": 72}, "Si": {"4": 36}}, "structure_before_relaxing_made_from_the_r2scan_host": {"lattice_angstrom": [[11.41, 0.223, 0.147], [0.223, 12.046, -0.093], [0.147, -0.094, 12.041]], "positions_angstrom": {"O1": [6.45, 6.72, 9.76], "O2": [2.23, 5.91, 9.3], "O3": [4.02, 2.93, 5.45], "O4": [10.4, 8.56, 7.47], "O5": [5.74, 7.65, 3.22], "O6": [7.11, 5.96, 4.76], "O7": [0.32, 7.21, 5.34], "O8": [8.82, 6.35, 10.98], "O9": [1.37, 2.46, 5.57], "O10": [2.19, 7.84, 0.59], "O11": [10.82, 7.59, 9.81], "O12": [8.54, 3.82, 3.38], "O13": [9.56, 9.75, 0.67], "O14": [0.62, 6.13, 2.06], "O15": [2.11, 3.49, 10.1], "O16": [2.99, 0.72, 0.73], "O17": [9.32, 1.79, 11.4], "O18": [7.53, 3.39, 10.34], "O19": [2.1, 5.39, -0.1], "O20": [8.38, 8.29, 9.2], "O21": [4.98, 0.57, 4.84], "O22": [0.73, 9.84, 1.33], "O23": [10.17, 10.09, 9.67], "O24": [11.16, 5.97, 7.54], "O25": [3.62, 11.52, 2.97], "O26": [10.0, 3.88, 6.52], "O27": [7.49, 8.54, 4.92], "O28": [10.43, 8.42, 2.69], "O29": [8.2, 3.86, 0.78], "O30": [3.13, 5.92, 2.19], "O31": [2.86, -0.24, 10.22], "O32": [2.95, 11.1, 7.57], "O33": [11.42, 5.29, 10.76], "O34": [10.65, 7.32, 0.34], "O35": [8.27, 2.16, 5.46], "O36": [7.47, 8.48, 11.68], "O37": [3.11, 10.21, 0.08], "O38": [9.35, 5.94, 2.15], "O39": [6.85, 1.59, 12.06], "O40": [8.44, 2.44, 8.03], "O41": [0.8, 11.22, 8.96], "O42": [5.89, 10.27, 3.75], "O43": [2.76, 7.3, 4.4], "O44": [5.35, 11.64, 11.32], "O45": [9.19, 6.81, 5.99], "O46": [11.1, 11.71, 11.49], "O47": [2.26, 4.69, 4.49], "O48": [6.73, 4.58, 8.16], "O49": [2.59, 4.38, 7.09], "O50": [1.54, 11.88, 5.49], "O51": [7.61, 9.15, 2.22], "O52": [5.39, 0.44, 1.81], "O53": [3.8, 2.08, 2.99], "O54": [6.28, 2.6, 3.87], "O55": [11.81, 1.99, 10.95], "O56": [10.29, 11.2, 2.79], "O57": [11.46, 3.49, 8.66], "O58": [3.84, 10.42, 5.31], "O59": [6.74, 5.4, 2.25], "O60": [1.11, 9.35, 10.81], "O61": [11.14, 1.33, 4.03], "O62": [2.44, 7.03, 6.97], "O63": [10.72, 1.42, 1.46], "O64": [1.68, 9.3, 5.96], "O65": [4.7, 5.42, 4.09], "O66": [1.8, 1.4, 8.53], "O67": [9.22, 4.8, 8.84], "O68": [4.54, 5.96, 8.07], "O69": [8.6, 1.27, 3.06], "O70": [7.46, 11.13, 0.4], "O71": [6.77, 7.05, 7.12], "O72": [10.57, 1.37, 6.57], "Si73": [7.89, 2.45, 3.93], "Si74": [3.82, 0.72, 2.11], "Si75": [6.12, 0.23, 0.39], "Si76": [1.97, 6.35, 1.17], "Si77": [8.0, 2.65, 11.69], "Si78": [2.95, 5.78, 7.85], "Si79": [3.76, 11.54, 11.54], "Si80": [0.41, 1.15, 5.37], "Si81": [2.25, 11.88, 8.77], "Si82": [7.95, 3.77, 8.85], "Si83": [1.83, 7.72, 5.65], "Si84": [2.46, 10.69, 6.08], "Si85": [10.61, 7.2, 6.61], "Si86": [1.05, 2.46, 9.49], "Si87": [10.56, 6.99, 1.92], "Si88": [4.66, 11.19, 4.19], "Si89": [10.52, 4.55, 7.9], "Si90": [2.54, 3.59, 5.66], "Si91": [7.95, 9.63, 0.71], "Si92": [9.93, 8.66, 9.0], "Si93": [10.43, 6.55, 10.97], "Si94": [10.15, 0.79, 2.86], "Si95": [11.5, 10.68, 10.33], "Si96": [10.6, 9.87, 1.92], "Si97": [6.05, 6.09, 3.54], "Si98": [10.74, 1.23, 11.89], "Si99": [1.75, 9.32, 0.18], "Si100": [3.17, 5.84, 3.8], "Si101": [6.7, 8.92, 3.54], "Si102": [7.73, 7.46, 10.43], "Si103": [1.66, 4.98, 10.49], "Si104": [4.8, 2.09, 4.31], "Si105": [9.32, 2.41, 6.65], "Si106": [7.63, 7.13, 5.74], "Si107": [6.13, 6.09, 8.27], "Pb108": [8.23, 4.77, 2.11]}}, "gap_in_hse06_ev": 7.47, "gap_in_r2scan_ev": 6.37, "levels": [{"charges": "+1/0", "above_valence_edge_in_hse06_ev": 0.47, "below_conduction_edge_in_hse06_ev": 7.0, "above_valence_edge_in_r2scan_ev": -0.18, "notes_on_hse06": ["Here the spin changes on the atoms beside the Pb, and hardly on the Pb itself."]}, {"charges": "0/−1", "above_valence_edge_in_hse06_ev": 3.77, "below_conduction_edge_in_hse06_ev": 3.7, "above_valence_edge_in_r2scan_ev": 2.74}, {"charges": "−1/−2", "above_valence_edge_in_hse06_ev": 4.96, "below_conduction_edge_in_hse06_ev": 2.51, "above_valence_edge_in_r2scan_ev": 4.08}], "vertical_levels": [{"from_charge": "+1", "to_charge": "0", "above_valence_edge_in_hse06_ev": 2.3, "below_conduction_edge_in_hse06_ev": 5.17}, {"from_charge": "0", "to_charge": "−1", "above_valence_edge_in_hse06_ev": 5.43, "below_conduction_edge_in_hse06_ev": 2.05}, {"from_charge": "−1", "to_charge": "0", "above_valence_edge_in_hse06_ev": 2.35, "below_conduction_edge_in_hse06_ev": 5.12}, {"from_charge": "−1", "to_charge": "−2", "above_valence_edge_in_hse06_ev": 6.2, "below_conduction_edge_in_hse06_ev": 1.27}, {"from_charge": "−2", "to_charge": "−1", "above_valence_edge_in_hse06_ev": 3.87, "below_conduction_edge_in_hse06_ev": 3.6}], "u_by_charge_in_hse06_ev": {"−1": 1.19}, "states_in_hse06": [{"charge": "+1", "unpaired_electrons": 1, "carriers": "on or beside the defect", "lowest_of_the_charges_tried_at_fermi_levels": "below 0.47 eV", "formation_energy_in_r2scan_ev": 7.57, "correction_included_in_hse06_ev": 0.52, "bonds_of_the_added_Pb": "O at 1.99, O at 2.00, O at 2.01, O at 2.26 Å", "atoms_with_most_spin": [{"atom": "O12", "spin": 0.82, "from_the_added_atom_angstrom": 2.3, "bonds": "Si at 1.68, Pb at 2.26 Å"}, {"atom": "O69", "spin": 0.16, "from_the_added_atom_angstrom": 3.8, "bonds": "Si at 1.62, Si at 1.67 Å"}], "other_minima": [{"uncorrected_energy_over_this_in_hse06_ev": 0.43, "unpaired_electrons": 1}], "unpaired_electrons_tried_in_either_method": [1], "starts": {"HSE06": 3, "r²SCAN": 17}, "largest_force_ev_per_angstrom": 0.026, "relaxed_positions_of_atoms_that_moved_over_0.15_angstrom": {"O1": [6.53, 6.44, 9.85], "O4": [10.11, 8.35, 7.52], "O5": [5.6, 7.79, 3.54], "O7": [0.28, 7.18, 5.51], "O8": [8.87, 6.12, 11.14], "O10": [2.06, 7.92, 0.58], "O13": [9.44, 9.75, 0.8], "O17": [9.6, 2.24, 11.41], "O18": [7.38, 3.1, 10.28], "O19": [2.26, 5.47, -0.13], "O20": [8.31, 8.23, 9.49], "O22": [0.67, 10.04, 1.21], "O24": [11.07, 5.84, 7.64], "O25": [4.05, 11.47, 2.72], "O26": [9.97, 3.71, 6.6], "O27": [7.54, 8.43, 5.14], "O28": [10.66, 8.56, 2.74], "O29": [7.49, 3.27, 0.84], "O32": [2.97, 11.14, 7.43], "O33": [11.52, 5.3, 10.88], "O35": [8.26, 1.97, 5.49], "O36": [7.47, 8.1, 11.97], "O38": [9.45, 6.19, 2.49], "O39": [7.43, 0.83, 11.61], "O40": [8.41, 2.22, 8.03], "O42": [6.16, 10.36, 3.96], "O43": [2.58, 7.33, 4.38], "O44": [5.38, 11.48, 11.21], "O45": [9.2, 6.52, 5.93], "O46": [10.88, 11.8, 11.3], "O48": [6.66, 4.36, 8.15], "O50": [1.58, 11.9, 5.33], "O51": [7.71, 8.84, 2.48], "O52": [5.56, 0.84, 1.47], "O55": [12.05, 1.89, 10.98], "O58": [3.8, 10.41, 5.1], "O59": [6.26, 5.62, 2.17], "O65": [4.56, 5.52, 4.27], "O67": [9.13, 4.57, 8.91], "O69": [8.66, 1.46, 2.97], "O70": [7.06, 10.69, 0.73], "O71": [6.87, 6.81, 7.19], "Si74": [4.01, 0.79, 1.94], "Si75": [6.19, -0.02, 0.26], "Si77": [8.0, 2.33, 11.54], "Si82": [7.88, 3.54, 8.83], "Si85": [10.52, 7.03, 6.68], "Si87": [10.7, 7.12, 2.01], "Si89": [10.46, 4.4, 7.99], "Si91": [7.88, 9.35, 0.95], "Si95": [11.44, 10.75, 10.21], "Si97": [5.86, 6.2, 3.63], "Si101": [6.76, 8.89, 3.79], "Si102": [7.72, 7.23, 10.61], "Si105": [9.32, 2.23, 6.68], "Si106": [7.66, 6.94, 5.78], "Si107": [6.14, 5.9, 8.33], "Pb108": [8.1, 4.98, 1.67]}}, {"charge": "0", "unpaired_electrons": 0, "lowest_of_the_charges_tried_at_fermi_levels": "above 0.47 eV and below 3.77 eV", "formation_energy_in_r2scan_ev": 7.39, "bonds_of_the_added_Pb": "O at 2.01, O at 2.02, O at 2.02, O at 2.02 Å", "unpaired_electrons_tried_in_either_method": [0], "starts": {"HSE06": 1, "r²SCAN": 9}, "largest_force_ev_per_angstrom": 0.036, "relaxed_positions_of_atoms_that_moved_over_0.15_angstrom": {"O1": [6.51, 6.49, 9.86], "O4": [10.07, 8.36, 7.51], "O5": [5.56, 7.87, 3.56], "O7": [0.25, 7.18, 5.52], "O8": [8.9, 6.17, 11.04], "O12": [8.6, 3.71, 3.73], "O13": [9.47, 9.73, 0.82], "O16": [3.1, 0.67, 0.6], "O17": [9.59, 2.23, 11.42], "O18": [7.37, 3.11, 10.3], "O19": [2.29, 5.45, -0.17], "O20": [8.3, 8.29, 9.5], "O22": [0.7, 10.0, 1.19], "O23": [10.16, 10.1, 9.49], "O24": [11.04, 5.83, 7.63], "O25": [4.05, 11.45, 2.72], "O26": [9.95, 3.69, 6.6], "O27": [7.53, 8.48, 5.17], "O28": [10.72, 8.5, 2.73], "O29": [7.47, 3.28, 0.86], "O31": [2.95, -0.32, 10.09], "O32": [2.98, 11.14, 7.42], "O35": [8.25, 1.85, 5.53], "O36": [7.49, 8.1, 11.98], "O38": [9.44, 6.19, 2.43], "O39": [7.43, 0.84, 11.59], "O40": [8.4, 2.21, 8.05], "O42": [6.16, 10.41, 3.99], "O43": [2.49, 7.36, 4.32], "O44": [5.4, 11.45, 11.2], "O45": [9.17, 6.53, 5.93], "O46": [10.89, 11.79, 11.29], "O47": [2.12, 4.7, 4.41], "O48": [6.67, 4.39, 8.18], "O50": [1.57, 11.89, 5.33], "O51": [7.71, 8.88, 2.5], "O52": [5.57, 0.81, 1.46], "O55": [12.04, 1.89, 11.0], "O58": [3.77, 10.37, 5.08], "O59": [6.24, 5.66, 2.23], "O65": [4.49, 5.61, 4.31], "O67": [9.14, 4.56, 8.91], "O70": [7.1, 10.69, 0.72], "O71": [6.87, 6.86, 7.23], "Si73": [7.89, 2.3, 4.03], "Si74": [4.02, 0.76, 1.93], "Si75": [6.22, -0.03, 0.25], "Si77": [7.99, 2.36, 11.58], "Si82": [7.87, 3.54, 8.85], "Si85": [10.49, 7.03, 6.69], "Si87": [10.69, 7.06, 1.97], "Si89": [10.45, 4.38, 7.98], "Si91": [7.9, 9.34, 0.97], "Si95": [11.45, 10.75, 10.2], "Si97": [5.8, 6.27, 3.67], "Si100": [3.0, 5.91, 3.8], "Si101": [6.76, 8.93, 3.81], "Si102": [7.74, 7.25, 10.61], "Si105": [9.3, 2.2, 6.68], "Si106": [7.63, 6.98, 5.81], "Si107": [6.15, 5.92, 8.35], "Pb108": [8.05, 4.77, 2.11]}}, {"charge": "−1", "unpaired_electrons": 1, "carriers": "on or beside the defect", "lowest_of_the_charges_tried_at_fermi_levels": "above 3.77 eV and below 4.96 eV", "formation_energy_in_r2scan_ev": 10.13, "correction_included_in_hse06_ev": 0.28, "bonds_of_the_added_Pb": "O at 2.09, O at 2.11, O at 2.19, O at 2.21 Å", "atoms_with_most_spin": [{"atom": "Pb108", "spin": 0.36}, {"atom": "O38", "spin": 0.23, "from_the_added_atom_angstrom": 2.2, "bonds": "Si at 1.57, Pb at 2.21 Å"}, {"atom": "O29", "spin": 0.22, "from_the_added_atom_angstrom": 2.2, "bonds": "Si at 1.58, Pb at 2.19 Å"}], "unpaired_electrons_tried_in_either_method": [1], "starts": {"HSE06": 1, "r²SCAN": 13}, "largest_force_ev_per_angstrom": 0.021, "relaxed_positions_of_atoms_that_moved_over_0.15_angstrom": {"O1": [6.49, 6.54, 9.89], "O3": [3.94, 2.97, 5.3], "O4": [10.2, 8.38, 7.59], "O5": [5.66, 7.79, 3.54], "O6": [6.98, 5.94, 4.86], "O7": [0.26, 7.16, 5.55], "O8": [8.9, 6.17, 10.99], "O10": [2.02, 7.9, 0.5], "O11": [10.79, 7.66, 10.01], "O12": [8.57, 3.78, 3.61], "O13": [9.53, 9.76, 0.83], "O16": [3.12, 0.63, 0.55], "O17": [9.54, 2.22, 11.35], "O18": [7.34, 3.09, 10.27], "O19": [2.29, 5.47, -0.14], "O20": [8.32, 8.31, 9.5], "O21": [4.84, 0.57, 4.87], "O22": [0.76, 10.1, 1.14], "O23": [10.16, 10.15, 9.52], "O24": [11.08, 5.85, 7.7], "O25": [4.1, 11.42, 2.65], "O26": [9.97, 3.75, 6.6], "O27": [7.57, 8.48, 5.18], "O28": [10.87, 8.62, 2.76], "O29": [7.37, 3.07, 0.87], "O30": [3.21, 6.1, 2.19], "O31": [2.97, -0.35, 10.05], "O32": [2.95, 11.18, 7.38], "O33": [11.54, 5.36, 10.87], "O34": [10.51, 7.28, 0.53], "O35": [8.24, 1.96, 5.47], "O36": [7.55, 8.12, 11.99], "O37": [3.14, 10.13, -0.08], "O38": [9.5, 6.36, 2.83], "O39": [7.43, 0.75, 11.42], "O40": [8.38, 2.26, 8.0], "O41": [0.82, 11.33, 8.87], "O42": [6.14, 10.35, 4.01], "O43": [2.53, 7.37, 4.35], "O44": [5.42, 11.37, 11.15], "O45": [9.16, 6.56, 6.07], "O46": [10.91, 11.83, 11.31], "O47": [2.15, 4.73, 4.4], "O50": [1.53, 11.92, 5.3], "O51": [7.77, 8.93, 2.53], "O52": [5.59, 0.79, 1.37], "O53": [3.85, 1.99, 2.87], "O55": [12.03, 1.93, 11.01], "O56": [10.41, 11.29, 2.84], "O58": [3.71, 10.39, 5.02], "O59": [6.35, 5.55, 2.29], "O60": [1.06, 9.49, 10.69], "O61": [11.13, 1.49, 3.97], "O65": [4.53, 5.6, 4.3], "O66": [1.95, 1.46, 8.54], "O67": [9.15, 4.55, 8.93], "O70": [7.14, 10.68, 0.71], "O71": [6.85, 6.95, 7.29], "Si74": [4.06, 0.74, 1.88], "Si75": [6.25, -0.07, 0.18], "Si77": [7.93, 2.29, 11.55], "Si79": [3.84, 11.43, 11.38], "Si82": [7.86, 3.56, 8.84], "Si84": [2.42, 10.73, 5.91], "Si85": [10.52, 7.04, 6.75], "Si87": [10.7, 7.11, 2.14], "Si89": [10.46, 4.4, 8.0], "Si91": [7.97, 9.36, 0.99], "Si92": [9.85, 8.63, 9.14], "Si93": [10.48, 6.55, 11.12], "Si95": [11.45, 10.8, 10.2], "Si96": [10.72, 10.0, 1.94], "Si97": [5.91, 6.17, 3.67], "Si99": [1.71, 9.4, 0.06], "Si100": [3.05, 5.94, 3.8], "Si101": [6.79, 8.9, 3.81], "Si102": [7.75, 7.28, 10.62], "Si106": [7.63, 6.99, 5.86], "Si107": [6.15, 5.98, 8.38], "Pb108": [8.27, 4.83, 1.82]}}, {"charge": "−2", "unpaired_electrons": 0, "carriers": "on or beside the defect", "lowest_of_the_charges_tried_at_fermi_levels": "above 4.96 eV", "formation_energy_in_r2scan_ev": 14.21, "correction_included_in_hse06_ev": 1.38, "bonds_of_the_added_Pb": "O at 2.16, O at 2.19, O at 2.36, O at 2.42 Å", "unpaired_electrons_tried_in_either_method": [0, 2], "starts": {"HSE06": 1, "r²SCAN": 19}, "largest_force_ev_per_angstrom": 0.024, "relaxed_positions_of_atoms_that_moved_over_0.15_angstrom": {"O1": [6.49, 6.56, 9.89], "O3": [3.93, 2.95, 5.27], "O4": [10.27, 8.37, 7.66], "O5": [5.71, 7.76, 3.53], "O6": [6.98, 5.91, 4.9], "O7": [0.27, 7.15, 5.58], "O8": [8.91, 6.17, 10.93], "O10": [1.96, 7.89, 0.47], "O11": [10.8, 7.72, 10.13], "O12": [8.6, 3.77, 3.57], "O13": [9.57, 9.76, 0.83], "O16": [3.13, 0.57, 0.53], "O17": [9.49, 2.18, 11.3], "O18": [7.29, 3.05, 10.26], "O19": [2.29, 5.47, -0.12], "O20": [8.33, 8.32, 9.5], "O22": [0.78, 10.16, 1.1], "O23": [10.16, 10.17, 9.52], "O24": [11.09, 5.83, 7.74], "O25": [4.11, 11.38, 2.64], "O26": [9.96, 3.76, 6.61], "O27": [7.59, 8.46, 5.19], "O28": [10.98, 8.67, 2.76], "O29": [7.3, 2.91, 0.88], "O30": [3.22, 6.16, 2.19], "O31": [2.95, -0.39, 10.04], "O32": [2.93, 11.2, 7.36], "O33": [11.54, 5.39, 10.89], "O34": [10.43, 7.22, 0.64], "O35": [8.21, 1.98, 5.46], "O36": [7.58, 8.1, 12.0], "O37": [3.17, 10.07, -0.11], "O38": [9.55, 6.46, 3.08], "O39": [7.41, 0.67, 11.3], "O40": [8.37, 2.25, 7.98], "O41": [0.8, 11.37, 8.85], "O42": [6.13, 10.31, 4.03], "O43": [2.55, 7.38, 4.38], "O44": [5.43, 11.3, 11.11], "O45": [9.16, 6.56, 6.16], "O46": [10.92, 11.84, 11.32], "O47": [2.17, 4.74, 4.38], "O50": [1.51, 11.93, 5.29], "O51": [7.8, 8.96, 2.53], "O52": [5.59, 0.71, 1.32], "O53": [3.86, 1.95, 2.84], "O55": [12.01, 1.95, 11.01], "O56": [10.45, 11.32, 2.82], "O58": [3.7, 10.39, 5.02], "O59": [6.41, 5.5, 2.29], "O60": [1.08, 9.52, 10.65], "O61": [11.14, 1.52, 3.95], "O65": [4.56, 5.59, 4.29], "O66": [1.98, 1.47, 8.57], "O67": [9.15, 4.51, 8.96], "O70": [7.17, 10.65, 0.66], "O71": [6.83, 6.97, 7.29], "Si74": [4.08, 0.69, 1.85], "Si75": [6.26, -0.12, 0.11], "Si77": [7.87, 2.23, 11.55], "Si79": [3.85, 11.38, 11.36], "Si82": [7.85, 3.54, 8.85], "Si84": [2.41, 10.74, 5.9], "Si85": [10.54, 7.03, 6.79], "Si87": [10.69, 7.12, 2.28], "Si89": [10.45, 4.38, 8.02], "Si91": [8.01, 9.34, 0.98], "Si92": [9.87, 8.64, 9.19], "Si93": [10.46, 6.56, 11.2], "Si95": [11.45, 10.83, 10.19], "Si96": [10.77, 10.02, 1.93], "Si99": [1.71, 9.4, 0.02], "Si101": [6.82, 8.87, 3.81], "Si102": [7.76, 7.28, 10.61], "Si106": [7.64, 6.98, 5.87], "Si107": [6.15, 5.98, 8.38], "Pb108": [8.41, 4.83, 1.69]}}], "notes_on_the_results": {"warnings": ["HSE06 often shares a hole between two O in silica, as at five of our six sites of Al there, where spin resonance finds it on one."]}}